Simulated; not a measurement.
{"formula": "Ba5PdAg2O", "space_group": "Cmc2_1", "property": "band gap", "method": {"name": "HSE06, without phonons or spin–orbit coupling", "program": "dft", "known_error": "In our tests HSE06 closed several narrow gaps, of up to 0.3 eV, and an optical one of 0.75 eV. A zero can also be false where the real crystal has a lower symmetry."}, "notes": ["The calculation keeps the crystal's symmetry, so it could miss a gap that needs orbitals or charges to order, or atoms to pair."], "values": {"band_gap_eV": 0.0}, "structure": {"cell": {"a": 4.586, "b": 20.247, "c": 14.324}, "sites": [["Ba", "4a", 0, 0.0047, 0], ["Ba", "4a", 0, 0.1574, 0.2509], ["Ba", "4a", 0, 0.174, 0.6161], ["Ba", "4a", 0, 0.2055, 0.9181], ["Ba", "4a", 0, 0.4671, 0.2272], ["Pd", "4a", 0, 0.3098, 0.2717], ["Ag", "4a", 0, 0.3713, 0.5707], ["Ag", "4a", 0, 0.3844, 0.9203], ["O", "4a", 0, 0.0501, 0.6486]], "relaxed_in": "r²SCAN", "starting_structure": "a calculated one from the Alexandria database"}, "ground_state": {"method": "r²SCAN", "program": "dft", "energy_above_hull_meV_per_atom": 48, "band_gap_eV": 0.0, "magnetic_order": "none"}, "run_times": {"this_property": ["HSE06 single point with band energies (18 atoms, 24 k-points, bands at 10 k-points): 96 s on 32 vCPUs (Intel Xeon).", "HSE06 single point (18 atoms, 24 k-points): 55 s on 32 vCPUs (Intel Xeon).", "Together these used 81 vCPU-minutes."]}}